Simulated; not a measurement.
{"formula": "Cs4CeNp3Se8", "space_group": "R-3m", "property": "orbital make-up of the electronic states", "method": {"name": "r²SCAN+rVV10, with Löwdin's projections of the states", "program": "our DFT code", "known_error": "In our tests on 61 crystals, our DFT code and VASP agreed within 0.05 eV on a centre and 1 point on a share nine times in ten, but another choice of orbitals often changes a share by 10 to 60% of itself, and typically moves a centre by 0.1 eV, or by 0.3 for an early metal's d and 0.7 for a metal's p."}, "notes": ["Our DFT code projects the states on free atoms' orbitals, made orthogonal by Löwdin's method, and our own script averages over energy, so counts and shares are approximate.", "A shell's centre is the mean energy of the middle 80% of its filled states, over all its element's atoms, and its marks are the means around their 10% and 90% points. Its count includes its share of the bonds, so a formally empty shell has one too.", "Energies are from the valence-band top, and states are counted down to −12 eV, or −17 for Cs 5p, Ce 5d, Np 6d and Se 4p. A shell may have gaps between its marks, so its centre is a mean and needn't be a level. Weight in a distant band can pull a mark far out, and the centre too.", "In reality the 5f states of Np are much changed by spin–orbit coupling and by correlation, which are left out, so their figures are only a rough guide.", "The shares of the highest filled and the lowest empty state are means over any states that are degenerate with them. Those within 0.3 eV can differ, since a flatter band nearby can outweigh that state.", "The rest of the states lies in shells that aren't named, such as most elements' outer s, or in no orbital, as between the atoms. Most metals' empty p shells aren't projected on, so their neighbours' counts and shares take in part of that weight.", "The empty d shell of Cs isn't projected on, so the other atoms' shares take in part of that weight.", "The d shells of Ce and Np are wide enough to take in part of the neighbours' states, so their weight in the filled states can be too high.", "These states are calculated without spin–orbit coupling, which would split Ce 4f, Cs 5p and Se 4p.", "The remaining notes are on the crystal's structure and ground state.", "r²SCAN leaves the 4f electron of trivalent Ce at the Fermi level, which can make an insulator a metal. A partly filled 4f shell has several states in r²SCAN, and a calculation can end in one that is up to 0.1 eV per atom above the lowest.", "A partly filled 5f shell has several states in r²SCAN, and a calculation can end in one that is up to 0.1 eV per atom above the lowest, with another gap and another ranking of the magnetic orders.", "The ground state's moments on neptunium are the spins alone, without the orbital moments that spin–orbit coupling brings. The real moments on neptunium, and their order, may be quite different, or they may vanish.", "r²SCAN puts the filled 5f levels of neptunium too high and the empty ones too low, so the real gap may be much wider than r²SCAN's.", "r²SCAN+rVV10 can choose the wrong magnetic order, or give one to a crystal that really has none."], "values": {"filled_shells": {"Cs 5p": {"electrons_per_atom": 6.0, "centre_eV": -9.59, "lower_mark_eV": -10.0, "upper_mark_eV": -9.4}, "Ce 5d": {"electrons_per_atom": 1.7, "centre_eV": null, "lower_mark_eV": null, "upper_mark_eV": -2.1}, "Ce 4f": {"electrons_per_atom": 1.2, "centre_eV": -0.21, "lower_mark_eV": -2.1, "upper_mark_eV": 0.0}, "Np 6d": {"electrons_per_atom": 1.9, "centre_eV": null, "lower_mark_eV": null, "upper_mark_eV": -2.4}, "Np 5f": {"electrons_per_atom": 4.2, "centre_eV": -0.73, "lower_mark_eV": -2.0, "upper_mark_eV": -0.4}, "Se 4p": {"electrons_per_atom": 4.8, "centre_eV": -2.8, "lower_mark_eV": -3.8, "upper_mark_eV": -2.1}}, "shares_within_0.3_eV_of_the_valence_band_top_percent": {"Ce 4f": 70, "Np 5f": 23, "Se 4p": 6, "Np 6d": 1, "the rest": 1}, "shares_within_0.3_eV_of_the_conduction_band_bottom_percent": {"Ce 4f": 45, "Np 6d": 24, "Np 5f": 10, "Ce 5d": 7, "Se 4p": 3, "the rest": 11}, "shares_of_the_highest_filled_state_percent": {"Ce 4f": 97, "Np 5f": 2, "Se 4p": 1}, "shares_of_the_lowest_empty_state_percent": {"Np 6d": 53, "Ce 5d": 13, "Se 4p": 6, "the rest": 28}}, "structure": {"cell": {"a": 8.725, "c": 24.926}, "sites": [["Cs", "3a", 0, 0, 0], ["Cs", "9e", 0.5, 0, 0], ["Ce", "3b", 0, 0, 0.5], ["Np", "9d", 0.5, 0, 0.5], ["Se", "6c", 0, 0, 0.2298], ["Se", "18h", 0.1654, 0.8346, 0.1032]], "relaxed_in": "r²SCAN+rVV10", "starting_structure": "a calculated one from the Alexandria database"}, "ground_state": {"method": "r²SCAN+rVV10", "program": "our DFT code", "energy_above_hull_meV_per_atom": 0, "magnetic_order": "antiferromagnetic", "kind_of_order_is_decided_in_this_method": false}, "notes_on_the_results": {"notes": ["Part of Ce 5d lies far down, among the s bands, which pull its lower mark down to −11.6 eV, and can pull its centre too, which comes out at −3.77 eV, so neither is given as a value.", "Part of Np 6d lies far down, among the s bands, which pull its lower mark down to −12.9 eV, and can pull its centre too, which comes out at −4.22 eV, so neither is given as a value.", "The highest energy at which Cs 5p holds most of the states is −9.30 eV, and the next band begins 4.85 eV above that."]}, "run_times": {"this_property": ["Our DFT code, r²SCAN+rVV10 single point with density of states (32 atoms, 4×4×4 k-mesh, 8×8×8 k-mesh for the density of states, spin-polarised): 26 min on 16 vCPUs (Intel Xeon)."]}}